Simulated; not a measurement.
{"formula": "LiAl2(OH)6Cl", "space_group": "P6_3/mcm", "property": "effective masses", "method": {"name": "r²SCAN+rVV10 without spin–orbit coupling or phonons, as the bare bands' conductivity masses, averaged over each edge's carriers at 300 K", "program": "The DFT code and BoltzTraP2 26.3.1", "known_error": "We have no test on bands as narrow as its holes', whose masses depend strongly on the functional, and whose real carriers often hop as small polarons, while in our tests the electrons' masses of 12 semiconductors were 8% off HSE06's."}, "notes": ["A carrier's mass is the harmonic mean over directions.", "The distance to the next band is the least at one k-point, among the states within 0.1 eV of the edge.", "The calculated cell is nearly 3 copies of a smaller one. That folds the bands, so the next band can be the same one, brought from another wavevector.", "The remaining notes are on the crystal's structure and ground state.", "The gap in r²SCAN+rVV10 is typically 20 to 30% too narrow, by our tests."], "structure": {"cell": {"a": 5.077, "c": 14.2}, "sites": [["Li", "2b", 0, 0, 0], ["Al", "4d", "1/3", "2/3", 0], ["O", "12k", 0.3656, 0, 0.0684], ["H", "12k", 0.3119, 0, 0.1338], ["Cl", "2a", 0, 0, 0.25]], "relaxed_in": "r²SCAN+rVV10", "starting_structure": "a calculated one from the Materials Project"}, "values": {"electron_mass_mₑ": 0.56, "electron_masses_by_direction_mₑ": {"in the ab plane": 0.53, "along c": 0.6}, "electron_density_of_states_mass_mₑ": 0.55, "effective_density_of_conduction_states_at_300_K_per_cm3": 1e+19, "distance_to_the_next_conduction_band_eV": 0.4, "hole_mass_mₑ": 5.8, "hole_masses_by_direction_mₑ": {"in the ab plane": 16, "along c": 2.6}, "hole_density_of_states_mass_mₑ": 10, "effective_density_of_valence_states_at_300_K_per_cm3": 8.1e+20, "distance_to_the_next_valence_band_eV": 0.0}, "ground_state": {"method": "r²SCAN+rVV10", "program": "dft", "energy_above_hull_meV_per_atom": 0, "magnetic_order": "none"}, "run_times": {"this_property": ["r²SCAN+rVV10 single point with band energies, 6 runs (32 atoms, 50 k-points): from 7 s (bands at 20 k-points) to 25 s (bands at 320 k-points) on 16 vCPUs (AMD EPYC), summing to 84 s.", "BoltzTraP2, band interpolation and Boltzmann transport (32 atoms, 12 bands, 379 irreducible k-points): 16 s on 4 vCPUs (AMD EPYC).", "Together these used 23 vCPU-minutes."]}}